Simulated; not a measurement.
{"formula": "Ca3YPt8", "space_group": "R3m", "property": "relaxed structure and formation energy", "method": {"name": "r²SCAN", "program": "our DFT code", "known_error": "On alloys and other crystals with few anions or none in our tests, it missed measured formation enthalpies by 0.05 eV per atom and volumes by 1.5% on average. Its competing phases and elements may have used any of our builds. Put on one zero, their energies agreed within 0.13 meV per atom in nine of ten, but about one magnetic run in fifty ended in another state."}, "notes": ["A learned potential took the relaxation's first steps, and DFT finished it. No distortion of lower symmetry was looked for, except any that an order of spins or orbitals brings, so the crystal may be unstable against one.", "The values with spin–orbit coupling rest on a further run, with no atom moved. All the others leave it out. In our tests on six compounds, our DFT code and VASP differed by 0.01 eV per atom on average in the coupling's effect on the formation energy.", "The hull is built from a list of measured and predicted phases of these elements, in the same method. Most of those were relaxed by a learned potential and then loosely by DFT, which in a few left the potential's cell as it was.", "In our tests the cohesive energies of 22 transition metals missed by 0.4 eV per atom on average, and a compound carries its elements' errors in proportion.", "The states at the Fermi level are averaged over about 0.1 eV.", "A label such as Ca1 counts that element's sites, in the structure's order.", "The formation energy is relative to fcc Ca, hcp Y (ferromagnetic in r²SCAN, unlike the real metal; the moments lower that metal by about 40 meV per Y atom) and fcc Pt.", "Our list of phases has no other structure of this formula, so none was compared."], "values": {"formation_energy_eV_per_atom": -1.058, "energy_above_hull_meV_per_atom": 14, "cohesive_energy_eV_per_atom": 5.71, "band_gap_eV": 0.0, "states_at_fermi_level_per_eV_per_atom": 0.87, "unenhanced_sommerfeld_coefficient_mJ_per_K2_per_mol_of_atoms": 2.06, "density_g_per_cm3": 13.12, "volume_Å3_per_atom": 18.66, "magnetic_order": "none", "formation_energy_with_spin_orbit_eV_per_atom": -1.04, "band_gap_with_spin_orbit_eV": 0.0, "states_at_fermi_level_with_spin_orbit_per_eV_per_atom": 0.89, "dimensions_of_bonding": 3, "is_polar": true, "nearest_neighbours_Å": {"Pt–Pt": 2.69, "Ca–Pt": 3.13, "Y–Pt": 3.14}, "neighbours": {"Ca1": "12 Pt (6 at 3.13, 3 at 3.18 and 3 at 3.20 Å), 1 Ca at 3.28 Å and 3 Y at 3.34 Å", "Ca2": "12 Pt (6 at 3.17 and 6 at 3.20 Å) and 4 Ca (1 at 3.28 and 3 at 3.29 Å)", "Ca3": "12 Pt (3 at 3.15, 3 at 3.16 and 6 at 3.22 Å), 3 Ca at 3.29 Å and 1 Y at 3.34 Å", "Y": "12 Pt (6 at 3.14, 3 at 3.17 and 3 at 3.18 Å) and 4 Ca at 3.34 Å", "Pt1": "6 Pt at 2.69 Å, 3 Y at 3.18 Å and 3 Ca at 3.18 Å [icosahedron]", "Pt2": "6 Pt at 2.72 Å and 6 Ca (3 at 3.16 and 3 at 3.17 Å) [icosahedron]", "Pt3": "6 Pt (3 at 2.69 and 3 at 2.72 Å), 2 Y at 3.14 Å and 4 Ca (1 at 3.17, 1 at 3.20 and 2 at 3.22 Å) [icosahedron]", "Pt4": "6 Pt (3 at 2.69 and 3 at 2.72 Å), 5 Ca (2 at 3.13, 1 at 3.15 and 2 at 3.20 Å) and 1 Y at 3.17 Å [icosahedron]"}, "lowest_mixture_of_other_formulas": [{"formula": "CaPt2", "space_group": "Fd-3m", "share_of_atoms": 0.75, "formation_energy_eV_per_atom": -1.024, "structure_is_from": "the Materials Project"}, {"formula": "YPt2", "space_group": "Cmcm", "share_of_atoms": 0.25, "formation_energy_eV_per_atom": -1.216, "structure_is_from": "our own calculations"}], "energy_above_that_mixture_meV_per_atom": 14}, "structure": {"cell": {"a": 5.41, "c": 26.5}, "sites": [["Ca", "3a", 0, 0, 0], ["Ca", "3a", 0, 0, 0.1239], ["Ca", "3a", 0, 0, 0.4957], ["Y", "3a", 0, 0, 0.6217], ["Pt", "3a", 0, 0, 0.3105], ["Pt", "3a", 0, 0, 0.8104], ["Pt", "9b", 0.1657, 0.8343, 0.8946], ["Pt", "9b", 0.1674, 0.8326, 0.3928]], "relaxed_in": "r²SCAN", "before_relaxation": {"source": "a calculated one from the Alexandria database", "space_group": "R3m", "cell": {"a": 5.463, "c": 26.6}, "sites": [["Ca", "3a", 0, 0, 0], ["Ca", "3a", 0, 0, 0.1237], ["Ca", "3a", 0, 0, 0.4958], ["Y", "3a", 0, 0, 0.6218], ["Pt", "3a", 0, 0, 0.3105], ["Pt", "3a", 0, 0, 0.8104], ["Pt", "9b", 0.1656, 0.8344, 0.8947], ["Pt", "9b", 0.1675, 0.8325, 0.3927]]}}, "notes_on_the_results": {"notes": ["The YPt₂ in the mixture lies 45 meV per atom below a measured form, which is in space group Fd-3m (COD 2310882).", "The relaxed crystal is itself among the listed phases, one from Alexandria.", "No lower state came from starting with parallel or opposed spins."]}, "run_times": {"relaxation_and_ground_state": ["The learned potential PET-MAD, first guess at the structure, which DFT may not use (12 atoms): 15 s on 4 vCPUs (Intel Xeon).", "Our DFT code, r²SCAN single point, 20 runs (12 atoms): from 16 s (49 k-points, spin-polarised) to 38 s (196 k-points, spin-polarised, light settings) on 4 vCPUs (AMD EPYC), summing to 11 min.", "Our DFT code, r²SCAN single point, 3 runs (12 atoms, 196 k-points, spin-polarised, light settings): 21 to 27 s each on 16 vCPUs (AMD EPYC), summing to 71 s.", "Our DFT code, r²SCAN relaxation (12 atoms, 196 k-points, 4 steps): 10 s on 16 vCPUs (AMD EPYC).", "Our DFT code, r²SCAN single point with band energies (12 atoms, 242 k-points, bands at 98 k-points): 15 s on 16 vCPUs (AMD EPYC).", "Our DFT code, r²SCAN single point with density of states (12 atoms, 108 k-points, 864-point k-mesh for the density of states): 18 s on 16 vCPUs (AMD EPYC).", "Our DFT code, r²SCAN+SOC single point with density of states (12 atoms, 108 k-points, 864-point k-mesh for the density of states): 45 s on 16 vCPUs (AMD EPYC).", "Together these used 86 vCPU-minutes."]}}